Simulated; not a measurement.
{"formula": "C20H24CuN18O8", "space_group": "P-1", "property": "effective masses", "method": {"name": "r²SCAN+rVV10 without spin–orbit coupling or phonons, as the bare bands' conductivity masses, averaged over each edge's carriers at 300 K", "program": "The DFT code and BoltzTraP2 26.3.1"}, "notes": ["A carrier's mass is the harmonic mean over directions.", "The distance to the next band is the least at one k-point, among the states within 0.1 eV of the edge.", "A density-of-states mass is that of one band with both spins which would hold as many carriers.", "The moments are held in their order, which a real crystal may have lost at 300 K. Another order, even of nearly the same energy, can halve or double a heavy mass.", "Values are capped at 50 mₑ. A heavier mass is only rough, and the interpolation's noise can make it far too light.", "Coordinates of k are in the reciprocal axes of the conventional cell.", "The remaining notes are on the crystal's structure and ground state.", "Without a U, the gap in r²SCAN+rVV10 of a compound with moments on an open d shell can be several times too narrow.", "r²SCAN+rVV10 can choose the wrong magnetic order, or give one to a crystal that really has none."], "caution": "Some of these results are doubtful; see the notes after them.", "values": {"electron_mass_mₑ": "over 50", "electron_masses_by_direction_mₑ": {"at 8° from the normal to the ab plane": "over 50", "at 15° from a": "over 50", "at 8° from b": "over 50"}, "electron_density_of_states_mass_mₑ": 11, "effective_density_of_conduction_states_at_300_K_per_cm3": 9.8e+20, "conduction_bottom_at": "Γ", "distance_to_the_next_conduction_band_of_its_spin_eV": 1.88, "distance_to_the_conduction_bottom_of_the_other_spin_eV": 1.9, "hole_mass_mₑ": "over 50", "hole_masses_by_direction_mₑ": {"at 11° from [110]": "over 50", "at 15° from [1−10]": "over 50", "at 16° from the normal to the ab plane": "over 50"}, "hole_density_of_states_mass_mₑ": 13, "effective_density_of_valence_states_at_300_K_per_cm3": 1.1e+21, "valence_top_at": "zone-boundary point k = (0, 0.5, 0)", "distance_to_the_next_valence_band_of_its_spin_eV": 0.34, "distance_to_the_valence_top_of_the_other_spin_eV": 0.35}, "structure": {"cell": {"a": 7.737, "b": 9.461, "c": 10.692, "alpha": 76.54, "beta": 67.53, "gamma": 71.57}, "sites": [["Cu", "1a", 0, 0, 0], ["C", "2i", 0.1268, 0.5048, 0.6436], ["C", "2i", 0.1617, 0.3778, 0.5845], ["C", "2i", 0.2056, 0.6234, 0.5667], ["C", "2i", 0.2335, 0.8099, 0.1796], ["C", "2i", 0.2769, 0.3685, 0.4485], ["C", "2i", 0.3029, 0.2368, 0.3816], ["C", "2i", 0.3252, 0.613, 0.4312], ["C", "2i", 0.3619, 0.485, 0.3732], ["C", "2i", 0.4014, 0.8426, 0.821], ["C", "2i", 0.4189, 0.7364, 0.3472], ["O", "2i", 0.0637, 0.2399, 0.9252], ["O", "2i", 0.2255, 0.5497, 0.9212], ["O", "2i", 0.3058, 0.4792, 0.1046], ["O", "2i", 0.3774, 0.3184, 0.966], ["N", "2i", 0.1707, 0.9402, 0.1124], ["N", "2i", 0.2108, 0.9651, 0.7072], ["N", "2i", 0.2099, 0.0474, 0.1536], ["N", "2i", 0.2237, 0.9256, 0.8341], ["N", "2i", 0.3027, 0.4497, 0.9976], ["N", "2i", 0.2945, 0.9864, 0.2425], ["N", "2i", 0.3101, 0.838, 0.2606], ["N", "2i", 0.373, 0.9092, 0.6194], ["N", "2i", 0.4943, 0.8323, 0.6886], ["H", "2i", 0.0431, 0.6863, 0.0205], ["H", "2i", 0.0399, 0.5094, 0.7502], ["H", "2i", 0.1021, 0.2845, 0.6453], ["H", "2i", 0.1762, 0.249, 0.9396], ["H", "2i", 0.1782, 0.7226, 0.6127], ["H", "2i", 0.2277, 0.7006, 0.1689], ["H", "2i", 0.2346, 0.2717, 0.3032], ["H", "2i", 0.2421, 0.1494, 0.4555], ["H", "2i", 0.4265, 0.8078, 0.4105], ["H", "2i", 0.4586, 0.4759, 0.2688], ["H", "2i", 0.4662, 0.791, 0.8998], ["H", "2i", 0.4364, 0.3095, 0.7211]], "relaxed_in": "r²SCAN+rVV10", "starting_structure": "a measured one from the Crystallography Open Database"}, "ground_state": {"method": "r²SCAN+rVV10", "program": "dft", "energy_above_hull_meV_per_atom": 383, "magnetic_order": "ferromagnetic", "kind_of_order_is_decided_in_this_method": false}, "notes_on_the_results": {"notes": ["Electrons, whose edge lies at Γ: 140 mₑ at 8° from the normal to the ab plane, 620 at 15° from a and 2600 at 8° from b, with a harmonic mean of 340. Their density-of-states mass, that of one band with both spins which would hold as many carriers as all their valleys do, is 11.5 mₑ. At the edge's own wavevector, the next band of its spin lies 1.97 eV higher. Among the states within 0.1 eV of the edge, that vertical distance falls to about 1.88 eV. The other spin's edge lies about 1.90 eV higher.", "The valence band comes within 0.02 eV of its top at Γ too.", "Holes, whose edge lies at the zone-boundary point k = (0, 0.5, 0): 350 mₑ at 11° from [110], 510 at 15° from [1−10] and 1300 at 16° from the normal to the ab plane, with a harmonic mean of 540. Their band comes within 0.02 eV of that edge at Γ, where the gap counts as direct. Their density-of-states mass, that of one band with both spins which would hold as many carriers as all their valleys do, is 12.8 mₑ. At the edge's own wavevector, the next band of its spin lies 0.36 eV lower. Among the states within 0.1 eV of the edge, that vertical distance falls to about 0.34 eV. The other spin's edge lies about 0.35 eV lower.", "The gap of these bands, 1.59 eV, is well under HSE06's, 3.74, but HSE06 can overstate the gaps of such compounds, so either may be the nearer.", "The remaining notes are on the crystal's structure and ground state.", "Its volume ends 5% smaller than in the measured structure from which it began. The calculation leaves out thermal and zero-point expansion.", "The magnetic order is undecided, since the lowest states are too close to rank with confidence. The spins lie 7.7 Å or more apart and hardly couple, so they would be paramagnetic at all but the lowest temperatures."], "on_the_method": {"known_error": "We have no test on magnets or on bands as narrow as its electrons' and holes', whose masses depend strongly on the functional, and whose real carriers often hop as small polarons."}}, "run_times": {"this_property": ["r²SCAN+rVV10 single point with band energies, 5 runs (71 atoms, 80 k-points, spin-polarised): from 63 s (bands at 1 k-point) to 4.4 min (bands at 320 k-points) on 16 vCPUs (AMD EPYC), summing to 13 min.", "BoltzTraP2, band interpolation and Boltzmann transport (71 atoms, 6 bands, 46 irreducible k-points): 4 s on 4 vCPUs (AMD EPYC).", "Together these used 3.4 vCPU-hours."]}}